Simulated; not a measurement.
{"formula": "YbNiO3", "space_group": "P2_1/c", "property": "band gap", "method": {"name": "HSE06, without phonons or spin–orbit coupling", "program": "dft", "known_error": "In our tests on 44 magnetic insulators of 3d metals, HSE06 missed the measured gap, mostly an edge of absorption, by 0.7 eV on average, and was usually too wide."}, "notes": ["The least direct gap is taken within one spin.", "HSE06 can hold up moments and open a false gap in a compound that is really a metal, as many with one d electron or a mixed valence are.", "Spin–orbit coupling, which is left out, splits a partly filled f shell, and may change this gap markedly.", "Coordinates of k are in the reciprocal axes of the conventional cell.", "The remaining notes are on the crystal's structure and ground state.", "r²SCAN binds trivalent Yb too weakly, by about 0.6 eV for each Yb atom beyond its usual error, and divalent YbCl₂ by 0.4, in our tests against measurement. It also puts Yb's filled 4f levels too high, which narrows the gap of a compound of divalent Yb or closes it.", "r²SCAN+U can choose the wrong magnetic order, or give one to a crystal that really has none."], "values": {"band_gap_eV": 1.09, "gap_type": "indirect", "valence_top_at": "zone-boundary point k = (0.5, 0, 0)", "conduction_bottom_at": "zone-boundary point k = (0.5, 0.5, −0.5)", "least_direct_gap_eV": 1.26, "least_direct_gap_at": "zone-boundary point k = (0, 0.5, 0.5)", "band_gap_with_spin_orbit_eV": null, "sizes_of_the_largest_moments_within_atomic_spheres_μB": {"Ni": 1.55, "Yb": 0.98}}, "structure": {"cell": {"a": 5.139, "b": 5.475, "c": 8.975, "beta": 124.86}, "sites": [["Yb", "4e", 0.2269, 0.0751, 0.7491], ["Ni", "2a", 0, 0, 0], ["Ni", "2d", 0.5, 0, 0.5], ["O", "4e", 0.1451, 0.1899, 0.4459], ["O", "4e", 0.2572, 0.7035, 0.4429], ["O", "4e", 0.3666, 0.0355, 0.2561]], "relaxed_in": "r²SCAN+U (U = 2.4 eV on Ni)", "starting_structure": "a measured one from the Crystallography Open Database"}, "ground_state": {"method": "r²SCAN+U", "program": "dft", "energy_above_hull_meV_per_atom": 5, "band_gap_eV": 0.27, "band_gap_with_spin_orbit_eV": 0.27, "magnetic_order": "ferrimagnetic"}, "notes_on_the_results": {"notes": ["Both edges belong to the spin of the negative moments.", "HSE06 with spin–orbit coupling isn't set up here for magnets. The change that the coupling makes in r²SCAN+U would leave a gap of 1.10 eV, but what it does to this partly filled shell there needn't hold in HSE06."]}, "run_times": {"this_property": ["HSE06 single point with band energies, 2 runs (20 atoms, 36 k-points, spin-polarised): 42 min (bands at 5 k-points) and 43 min (bands at 11 k-points) on 16 vCPUs (AMD EPYC)."]}}